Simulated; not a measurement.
{"formula": "Sr2Cu3O5", "space_group": "Immm", "property": "Raman spectrum", "method": {"name": "harmonic modes at Γ, from force constants by displacements in r²SCAN", "program": "The DFT code, with our own scripts for the modes and their symmetries", "known_error": "In our tests on 11 magnets with a gap, ten of them with a U, half of 62 measured Raman lines were met within 1.2%, and nine in ten within 3.8%; none of those crystals had an imaginary mode at Γ."}, "notes": ["Only a few kinds of bond are examined in naming a mode's motion, so it may also stretch others.", "The magnetic order has less symmetry than the atoms, and the modes are averaged over its domains, so any splitting that it causes is left out.", "Scattering by magnons is left out.", "A negative frequency is an imaginary one.", "Wavevectors q are in the reciprocal axes of the conventional cell.", "The remaining notes are on the crystal's structure and ground state.", "A real form can lie above another if it is made at high pressure or temperature. DFT can also misrank two forms, as r²SCAN puts rutile above anatase, and hcp Co above bcc.", "r²SCAN can choose the wrong magnetic order, or give one to a crystal that really has none."], "caution": "Some of these results are doubtful; see the notes after them.", "values": {"lines_allowed_by_symmetry": 12, "strongest_line_cm-1": null, "strongest_line_percent_of_area": null, "strongest_line_efficiency_1e-9_per_cm_per_sr": null, "total_efficiency_1e-9_per_cm_per_sr": null, "lines": [{"frequency_cm-1": -112, "symmetry": "B2g", "kinetic_energy_and_motion": "Cu 64%, O 36%; stretches Cu–O"}, {"frequency_cm-1": 84, "symmetry": "B2g", "kinetic_energy_and_motion": "Sr 79%, O 15%"}, {"frequency_cm-1": 111, "symmetry": "B3g", "kinetic_energy_and_motion": "Sr 90%"}, {"frequency_cm-1": 164, "symmetry": "Ag", "kinetic_energy_and_motion": "Sr 98%"}, {"frequency_cm-1": 190, "symmetry": "Ag", "kinetic_energy_and_motion": "Cu 94%"}, {"frequency_cm-1": 196, "symmetry": "B2g", "kinetic_energy_and_motion": "O 61%, Cu 20%, Sr 19%"}, {"frequency_cm-1": 206, "symmetry": "B3g", "kinetic_energy_and_motion": "Cu 84%"}, {"frequency_cm-1": 266, "symmetry": "B2g", "kinetic_energy_and_motion": "O 88%"}, {"frequency_cm-1": 323, "symmetry": "Ag", "kinetic_energy_and_motion": "O 96%"}, {"frequency_cm-1": 325, "symmetry": "B3g", "kinetic_energy_and_motion": "O 95%"}, {"frequency_cm-1": 502, "symmetry": "Ag", "kinetic_energy_and_motion": "O 97%; stretches Cu–O"}, {"frequency_cm-1": 572, "symmetry": "B3g", "kinetic_energy_and_motion": "O 90%; stretches Cu–O"}], "optical_modes_by_where_symmetry_allows_them": {"Raman": "4Ag + 4B2g + 4B3g", "infrared": "5B1u + 5B2u + 5B3u"}}, "structure": {"cell": {"a": 3.408, "b": 3.902, "c": 18.588}, "sites": [["Sr", "4i", 0, 0, 0.3941], ["Cu", "2a", 0, 0, 0], ["Cu", "4i", 0, 0, 0.2112], ["O", "2d", 0.5, 0, 0.5], ["O", "4i", 0, 0, 0.104], ["O", "4j", 0.5, 0, 0.2823]], "relaxed_in": "r²SCAN", "starting_structure": "a calculated one from the Materials Project"}, "ground_state": {"method": "r²SCAN", "program": "dft", "energy_above_hull_meV_per_atom": 46, "magnetic_order": "antiferromagnetic"}, "notes_on_the_results": {"notes": ["The lines' areas aren't calculated. The DFT code gives a magnet's only in a GGA, and in PBEsol without a U this one has no gap, or almost none.", "An imaginary frequency means that in r²SCAN the crystal would distort along that vibration. Moving the atoms along the vibration at 131i cm⁻¹ would lower the space group to Imm2.", "An imaginary mode, B3u at 131i cm⁻¹, isn't Raman-active, and so isn't among the lines.", "Its harmonic spectrum, by frozen waves, has a mode of 135i cm⁻¹ at q = (0, 1/2, 1/2), so the crystal may distort at 0 K, and all of this is for the undistorted structure.", "The remaining notes are on the crystal's structure and ground state.", "Another structure of this formula, one from the Materials Project in space group Cmmm, lies 38 meV per atom below the crystal.", "Without a U, the gap in r²SCAN of a compound with moments on an open d shell can be several times too narrow."]}, "run_times": {"this_property": ["r²SCAN finite-difference Γ-point phonons with their ground state (20 atoms, 162 k-points, spin-polarised): 45 min on 16 vCPUs (AMD EPYC).", "PBEsol single point (20 atoms, 40 k-points, spin-polarised): 17 s on 4 vCPUs (AMD EPYC).", "Together these used 12 vCPU-hours."]}}